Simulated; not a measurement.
{"formula": "Ba2ThMoO6", "space_group": "I4/m", "property": "band gap", "method": {"name": "HSE06, without phonons or spin–orbit coupling", "program": "dft", "known_error": "In our one test on a magnet of a 4d or 5d metal HSE06's gap was about 2 eV wider than the measured one, and in 44 magnetic insulators of 3d metals it missed by 0.7 eV on average."}, "notes": ["Whether the gap is direct is judged in the zone of the magnetic cell, which is twice as large as the crystal's primitive cell and folds its bands.", "Spin–orbit coupling, which is left out, may change this gap.", "An atomic sphere holds only a third to three quarters of a 4d or 5d ion's spin.", "The remaining notes are on the crystal's structure and ground state.", "The gap in r²SCAN+U may be too narrow, but a U on Mo or W can also open a gap in a crystal that is really a metal.", "r²SCAN+U can choose the wrong magnetic order, or give one to a crystal that really has none."], "caution": "Some of these results are doubtful; see the notes after them.", "structure": {"cell": {"a": 6.025, "c": 8.782}, "sites": [["Ba", "4d", 0, 0.5, 0.25], ["Th", "2a", 0, 0, 0], ["Mo", "2b", 0, 0, 0.5], ["O", "4e", 0, 0, 0.2587], ["O", "8h", 0.2223, 0.3111, 0]], "relaxed_in": "r²SCAN+U (U = 2.7 eV on Mo)", "starting_structure": "a calculated one from the Alexandria database"}, "values": {"band_gap_eV": 1.43, "gap_type": "indirect, but nearly direct", "least_direct_gap_eV": 1.46, "band_gap_with_spin_orbit_eV": null, "sizes_of_the_largest_moments_within_atomic_spheres_μB": {"Mo": 1.08}}, "ground_state": {"method": "r²SCAN+U", "program": "dft", "energy_above_hull_meV_per_atom": 51, "band_gap_eV": 1.35, "band_gap_with_spin_orbit_eV": 1.31, "magnetic_order": "antiferromagnetic"}, "notes_on_the_results": {"notes": ["HSE06 can hold up moments and open a false gap in a compound of a 4d or 5d metal that is really a metal, as many ruthenates and molybdates are.", "HSE06 with spin–orbit coupling isn't set up here for magnets. The change that the coupling makes in r²SCAN+U would leave a gap of 1.39 eV, but what it does to this partly filled shell there needn't hold in HSE06.", "The remaining notes are on the crystal's structure and ground state.", "The crystal's relaxation began in space group P-1 with 10 atoms in the primitive cell, and ended within 0.03 Å of the higher symmetry of space group I4/m."]}, "run_times": {"this_property": ["HSE06 single point with band energies, 2 runs (20 atoms, 24 k-points, bands at 4 k-points, spin-polarised): 41 to 70 s each on 16 vCPUs (Intel Xeon).", "PBEsol+U single point, 2 runs (20 atoms, 8 k-points, spin-polarised): 6 to 8 s each on 4 vCPUs (AMD EPYC).", "PBEsol+U search for the lowest filling of the orbitals (20 atoms, 8 k-points, spin-polarised, light settings): 58 s on 4 vCPUs (AMD EPYC).", "Together these used 34 vCPU-minutes."]}}